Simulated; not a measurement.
{"formula": "FeP3O11", "space_group": "C2/c", "property": "lattice thermal conductivity", "of": {"temperature_K": 300}, "method": {"name": "the phonons' Boltzmann equation with three-phonon, four-phonon and isotope scattering but none by spins, and wave-like tunnelling between branches, on forces from r²SCAN+U", "program": "The DFT code, phono3py 4.13 and FourPhonon 1.3, with our own scripts for the force constants", "known_error": "In our test of r²SCAN near 300 K on 44 crystals that are bonded in three dimensions, it lay typically 13% above single crystals' measured values and 50% above polycrystals', and one in ten was off by a factor of 2. None of those was a metal or a magnet, or held hydrogen."}, "notes": ["The crystal is taken as perfectly ordered, and any mixing of its elements on one kind of site, as in a solid solution, would usually lower the conductivity, and greatly if their masses differ widely.", "The conductivity is a mean over directions, for the perfect lattice as it is at 0 K, whether or not that survives to this temperature.", "The force constants were fitted to the forces in 70 randomly displaced supercells, with Born charges found by perturbation theory with PBEsol+U, on the crystal as relaxed in that, with a U of 3.5 eV on Fe.", "The forces are those of the antiferromagnetic state that was calculated, at 0 K. Heat that the spins carry is left out, and so is their scattering of phonons. That scattering would lower the lattice's part, above all where the spins are disordered. In our test at 300 K, MnF₂, MnO and MnTe, and NiO and Fe₂O₃ with a U, came out at 0.7 to 1.4 times their measured conductivities, but Cr₂O₃ at 3.4 times.", "The strongest bonds set the cubic forces' share, which says little of a loosely held atom.", "The carriers' medians are weighted by the heat that each mode carries, and that of the free path needn't be the product of the other two. These medians follow whichever modes still carry the heat, so more scattering can raise them.", "The carriers' speed along a direction is only its part that way, and the figures that name no direction are of the mean.", "Branches are counted from the lowest at each wavevector.", "The phonons' mesh has 210 wavevectors, and a listed mode's share of the heat is that of all its equivalent wavevectors together. The modes nearest Γ also stand for the longer waves that the mesh misses, so their shares, and those of the lowest frequencies, depend on the mesh. The four-phonon rates are sampled at random, so the lifetime and share of a mode that is scattered mostly that way can be far off.", "Tunnelling between branches is in the conductivity, and is left out of the shares of the heat and of the medians.", "An element's sites are numbered in the order in which the structure lists them.", "The heat capacity and the diffusivity too are the vibrations' alone.", "Wavevectors q are in the reciprocal axes of the conventional cell.", "The remaining notes are on the crystal's structure and ground state.", "In our tests on oxides, the gap in r²SCAN with a U missed measured ones by 0.5 eV on average, and was about as often too wide as too narrow.", "r²SCAN+U can choose the wrong magnetic order, or give one to a crystal that really has none."], "values": {"conductivity_W_per_m_K": 2.8, "conductivity_by_axis_W_per_m_K": {"a": 3.9, "b": 1.5, "c": 2.8}, "principal_conductivities_W_per_m_K": [1.5, 2.8, 4.1], "isotopically_pure_conductivity_W_per_m_K": 2.8, "conductivity_in_100_nm_grains_W_per_m_K": 2.1, "conductivity_by_axis_within_one_100_nm_grain_W_per_m_K": {"a": 3.0, "b": 1.2, "c": 2.2}, "frequency_below_which_heat_is_carried_in_100_nm_grains_cm-1": {"50%": 60, "90%": 208}, "percent_of_heat_by_the_lowest_three_branches_in_100_nm_grains": 56, "lattice_thermal_diffusivity_mm2_per_s": 1.4, "isochoric_heat_capacity_MJ_per_m3_K": 1.94, "heat_carriers": {"median_free_path_nm": 16, "median_speed_km_per_s": 2.6, "median_lifetime_ps": 7.9, "percent_of_heat_capacity_that_carries_half_the_heat": 1.0}, "heat_carriers_along_the_best_direction": {"median_speed_km_per_s": 2.4, "median_lifetime_ps": 11, "percent_of_heat_capacity_that_carries_half_the_heat": 0.44}, "heat_carriers_along_the_worst_direction": {"median_speed_km_per_s": 1.5, "median_lifetime_ps": 5.4, "percent_of_heat_capacity_that_carries_half_the_heat": 0.76}, "frequency_below_which_heat_is_carried_cm-1": {"50%": 47, "90%": 169}, "percent_of_heat_by_frequency_cm-1": {"0 to 50": 52, "50 to 100": 24, "100 to 150": 12, "150 to 200": 5, "200 to 250": 3, "250 to 300": 2, "over 300": 4}, "percent_of_heat_by_branch": {"1": 22, "2": 26, "3": 18, "4": 5, "5": 3, "6": 2, "7 to 90": 25}, "modes_that_carry_the_most_heat": [{"branch": 3, "at": "q = (0, 0, 1/5)", "equivalent_wavevectors": 2, "frequency_cm-1": 34, "speed_km_per_s": 4.7, "lifetime_ps": 27, "percent_of_heat": 4.3}, {"branch": 1, "at": "q = (0, 1/7, 1/5)", "equivalent_wavevectors": 4, "frequency_cm-1": 25, "speed_km_per_s": 2.6, "lifetime_ps": 44, "percent_of_heat": 3.5}, {"branch": 2, "at": "q = (1/3, 1/7, −1/5)", "equivalent_wavevectors": 4, "frequency_cm-1": 36, "speed_km_per_s": 3.5, "lifetime_ps": 20, "percent_of_heat": 3.3}, {"branch": 1, "at": "q = (1/3, 1/7, 0)", "equivalent_wavevectors": 4, "frequency_cm-1": 30, "speed_km_per_s": 2.6, "lifetime_ps": 31, "percent_of_heat": 2.9}, {"branch": 3, "at": "q = (1/3, 0, 0)", "equivalent_wavevectors": 2, "frequency_cm-1": 54, "speed_km_per_s": 4.8, "lifetime_ps": 14, "percent_of_heat": 2.7}, {"branch": 1, "at": "q = (1/3, 0, 0)", "equivalent_wavevectors": 2, "frequency_cm-1": 30, "speed_km_per_s": 3.1, "lifetime_ps": 31, "percent_of_heat": 2.5}, {"branch": 2, "at": "q = (0, 1/7, 0)", "equivalent_wavevectors": 2, "frequency_cm-1": 18, "speed_km_per_s": 2.8, "lifetime_ps": 52, "percent_of_heat": 2.2}, {"branch": 3, "at": "q = (0, 1/7, 1/5)", "equivalent_wavevectors": 4, "frequency_cm-1": 36, "speed_km_per_s": 4.0, "lifetime_ps": 12, "percent_of_heat": 2.1}], "heat_capacity_weighted_anharmonic_linewidth_percent_of_frequency": 1.8, "cubic_forces_at_classical_thermal_displacements_percent_of_harmonic": 13, "four_phonon_percent_of_heat_carrying_phonons_scattering": 19, "tunnelling_percent_of_conductivity": 10}, "structure": {"cell": {"a": 12.138, "b": 7.691, "c": 9.077, "beta": 108.86}, "sites": [["Fe", "4c", 0.25, 0.25, 0], ["P", "4e", 0, 0.6806, 0.25], ["P", "8f", 0.1651, 0.4097, 0.2941], ["O", "4e", 0, 0.1815, 0.25], ["O", "8f", 0.0775, 0.4506, 0.686], ["O", "8f", 0.0781, 0.2224, 0.8858], ["O", "8f", 0.083, 0.29, 0.3632], ["O", "8f", 0.2179, 0.3085, 0.1955], ["O", "8f", 0.241, 0.5023, 0.9379]], "relaxed_in": "r²SCAN+U (U = 2.5 eV on Fe)", "starting_structure": "a calculated one from the Alexandria database"}, "ground_state": {"method": "r²SCAN+U", "program": "dft", "energy_above_hull_meV_per_atom": 129, "magnetic_order": "antiferromagnetic"}, "notes_on_the_results": {"notes": ["The direction of the lowest principal value lies along b.", "The conductivity would be 28% higher without four-phonon scattering, and 1% lower in the relaxation-time approximation.", "Our own correction for the longest sound waves, which phono3py's mesh samples poorly, gives 14% of the conductivity.", "The grains' walls are taken to scatter every phonon. The conductivity in grains includes 0.29 W/(m K) of tunnelling, which was calculated again with the walls' scattering added to the modes' widths. The values by axis within one grain include tunnelling.", "Tunnelling isn't calculated again for the mean values without four-phonon scattering and with one isotope of each element, but is held at 0.29 W/(m K).", "By the fitted force constants, the lowest optical mode at Γ is 42 cm⁻¹, with 79% of its kinetic energy on O (24% on O3 and 24% on O5) and 21% on P (14% on P1); and the lowest mode of the waves that double the cell, at q = (1/2, 1/2, 1/2), is 33 cm⁻¹, with 62% of its kinetic energy on O (13% on O5 and 12% on O4), 22% on Fe and 17% on P (11% on P2). Under 40 cm⁻¹ the fit can be off by tens of cm⁻¹, and can hide a weak instability. A mode can be low because its atoms are heavy, so these shares needn't show which atom is held most loosely. But a separate calculation by frozen waves gave 31 cm⁻¹ for the lowest optical mode at Γ. So at least one of the two calculations is off there, and the conductivity may be too.", "A separate calculation of its harmonic spectrum, by frozen waves, found no imaginary mode at its own wavevectors."]}, "run_times": {"this_property": ["Drawing of randomly displaced supercells: 2 s on 4 vCPUs (AMD EPYC).", "r²SCAN+U single point, 74 runs (spin-polarised): from 9 s (120 atoms, 2 k-points) to 75 s (150 atoms, 4 k-points) on 16 vCPUs, summing to 36 min.", "PBEsol+U single point, 2 runs (30 atoms, spin-polarised): 7 s (24 k-points) and 40 s (96 k-points) on 16 vCPUs (Intel Xeon).", "PBEsol+U relaxation (30 atoms, 24 k-points, spin-polarised, 9 steps): 21 s on 16 vCPUs (Intel Xeon).", "PBEsol+U single point with band energies, 2 runs (30 atoms, 96 k-points, spin-polarised): 43 s (bands at 104 k-points) and 59 s (bands at 71 k-points) on 16 vCPUs (Intel Xeon).", "PBEsol+U DFPT permittivity and Born charges with their ground state (30 atoms, 45 k-points, further k-points of its own for the field's response, spin-polarised): 2.4 min on 16 vCPUs (Intel Xeon).", "phono3py and FourPhonon, phonon Boltzmann transport with three-phonon scattering and randomly sampled four-phonon processes, after a fit of force constants to given forces (30 atoms, 210 three-phonon q-points): 7.3 min on 16 vCPUs (AMD EPYC).", "Together these used 13 vCPU-hours."]}}